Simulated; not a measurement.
{"formula": "SeO2", "space_group": "P4_2/mbc", "property": "relaxed structure and ground state", "method": {"name": "optB86b-vdW", "program": "VASP 6.6.1", "in_general": "The crystal is relaxed with density functional theory in VASP, a plane-wave PAW code, using optB86b-vdW, a nonlocal van der Waals functional, with spin. DFT starts from a learned potential's guess (PET-MAD or PET-OMat) where that lies near the starting structure, and from the starting structure too where the guess goes far. A few collinear magnetic orders are tried wherever a moment survives, and the relaxation keeps the starting symmetry unless such an order lowers it. All this is at 0 K, for perfectly ordered crystals, without zero-point energy, spin–orbit coupling or a Hubbard U. VASP gives the energies, forces and stresses, and our own optimiser moves the atoms and the cell, with the stress corrected for the finite cutoff."}, "values": {"volume_Å3_per_atom": 14.72, "density_g_per_cm3": 4.17, "formation_energy_eV_per_atom": -0.762, "band_gap_eV": 3.32, "least_direct_gap_eV": 3.66, "magnetic_order": "none"}, "structure": {"cell": {"a": 8.306, "c": 5.122}, "sites": [["Se", "8h", 0.1321, 0.2094, 0], ["O", "8g", 0.3676, 0.8676, 0.25], ["O", "8h", 0.064, 0.8276, 0]], "relaxed_in": "optB86b-vdW", "starting_structure": "a measured one from the Crystallography Open Database", "before_relaxation": {"space_group": "P4_2/mbc", "cell": {"a": 8.362, "c": 5.061}, "sites": [["Se", "8h", 0.1337, 0.2102, 0], ["O", "8g", 0.362, 0.862, 0.25], ["O", "8h", 0.0571, 0.8249, 0]]}}, "measured": ["Measured at 286 K: a = 8.362 Å and c = 5.061 Å (Ståhl et al., Zeitschrift für Kristallographie 202, 99, 1992; COD 9008418). The relaxed volume is 0.1% smaller. In the measured cell, the relaxed fractional coordinates put every atom within 0.07 Å of its measured place."], "notes_on_the_results": {"notes": ["Relaxed SeO₂: space group P4_2/mbc, 24 atoms in the primitive cell, 14.72 Å³ per atom, 4.17 g/cm³", "Neighbours: Se has 3 O (1 at 1.66 and 2 at 1.83 Å) [SeO₃ trigonal pyramid]. O1 has 2 Se at 1.83 Å (119° apart). O2 has 1 Se at 1.66 Å.", "The strongest bonds, judged by their lengths, form chains, and the shortest contact between those is Se–O at 2.71 Å.", "Formation energy: −0.762 eV per atom, from trigonal Se (space group P3_121) and O₂ molecules.", "Magnetism: no moments survive from a start with parallel spins.", "Band gap (optB86b-vdW): 3.32 eV, indirect, from Z to M. The least direct gap is 3.66 eV, at Z."]}, "run_times": {"this_calculation": ["VASP, optB86b-vdW single point (24 atoms, 16 k-points, spin-polarised, light settings): 64 s on 32 vCPUs (Intel Xeon).", "The learned potential PET-OMat, finite-difference Hessian to precondition DFT's relaxation, 2 runs (24 atoms): 10 s each on 4 vCPUs (AMD EPYC).", "VASP, optB86b-vdW relaxation, 2 runs (24 atoms): 3.1 min (54 k-points, 3 steps) and 4.2 min (16 k-points, 5 steps) on 32 vCPUs (AMD EPYC).", "VASP, optB86b-vdW single point with band energies (24 atoms, 24 k-points, bands at 46 k-points): 1.8 min on 32 vCPUs (Intel Xeon).", "Together these used 5.4 vCPU-hours."]}}